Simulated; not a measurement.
{"formula": "Ta2Mo", "space_group": "P4/mmm", "property": "Bader charges", "method": {"name": "r²SCAN, with Bader's analysis of the density", "program": "our DFT code", "known_error": "In our tests on over 100 crystals, our DFT code's and VASP's mean charges of an element differed by 0.01 e in the median, and by about 0.3 e at most, in perchlorates, where our DFT code's match a calculation with all the electrons."}, "notes": ["Sites are numbered by element in the order of the structure's list, and are given only where an element's atoms differ by 0.05 e or more.", "A Bader charge is not an oxidation state: in a salt it's usually smaller, and in an alloy it also counts how the atoms share the space.", "Our own script averages the atoms' charges, and gives any maximum of the density on a bond between two like atoms of a non-metal or metalloid to those atoms.", "Electrons between the atoms, as in an electride, count as an atom's unless the density has a maximum there.", "The values leave out spin–orbit coupling."], "caution": "The crystal's structure or ground state is in some doubt; see the notes after the results.", "values": {"mean_charges_e": {"Ta": 0.29, "Mo": -0.58}, "charges_of_unlike_sites_e": {"Ta1": 0.57, "Ta2": 0.03, "Ta3": 0.29}, "mean_basin_volumes_Å3": {"Ta": 16.7, "Mo": 17.9}}, "structure": {"cell": {"a": 3.229, "c": 9.851}, "sites": [["Ta", "1a", 0, 0, 0], ["Ta", "1d", 0.5, 0.5, 0.5], ["Ta", "2g", 0, 0, 0.3226], ["Mo", "2h", 0.5, 0.5, 0.1652]], "relaxed_in": "r²SCAN", "starting_structure": "a calculated one from the Alexandria database"}, "ground_state": {"method": "r²SCAN", "program": "our DFT code", "energy_above_hull_meV_per_atom": 19, "magnetic_order": "none"}, "notes_on_the_results": {"notes": ["The remaining notes are on the crystal's structure and ground state.", "The crystal lies 19 meV per atom above another structure of this formula, one from Alexandria in space group I4/mmm."]}, "run_times": {"this_property": ["Our DFT code, r²SCAN single point with Bader charges (6 atoms, 864 k-points): 36 s on 4 vCPUs (Intel Xeon)."]}}